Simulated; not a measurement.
{"formula": "K2CdSb2", "space_group": "C2/m", "property": "Bader charges", "method": {"name": "r²SCAN+rVV10, with Bader's analysis of the density", "program": "our DFT code", "known_error": "In our tests on over 100 crystals, our DFT code's and VASP's mean charges of an element differed by 0.01 e in the median, and by about 0.3 e at most, in perchlorates, where our DFT code's match a calculation with all the electrons."}, "notes": ["Sites are numbered by element in the order of the structure's list, and are given only where an element's atoms differ by 0.05 e or more.", "A Bader charge is not an oxidation state: in a salt it's usually smaller, and in an alloy it also counts how the atoms share the space.", "Our own script averages the atoms' charges, and gives any maximum of the density on a bond between two like atoms of a non-metal or metalloid to those atoms.", "Electrons between the atoms, as in an electride, count as an atom's unless the density has a maximum there.", "The values leave out spin–orbit coupling."], "caution": "The crystal's structure or ground state is in some doubt; see the notes after the results.", "values": {"mean_charges_e": {"K": 0.75, "Cd": 0.15, "Sb": -0.83}, "charges_of_unlike_sites_e": {"Sb1": -0.7, "Sb2": -0.95}, "mean_basin_volumes_Å3": {"K": 22.6, "Cd": 27.8, "Sb": 45.7}}, "structure": {"cell": {"a": 12.094, "b": 5.228, "c": 12.021, "beta": 120.07}, "sites": [["K", "4i", 0.0113, 0, 0.1869], ["K", "4i", 0.1835, 0, 0.602], ["Cd", "4i", 0.2878, 0, 0.1475], ["Sb", "4i", 0.3614, 0, 0.9473], ["Sb", "4i", 0.484, 0, 0.6111]], "relaxed_in": "r²SCAN+rVV10", "starting_structure": "a calculated one from the Alexandria database"}, "ground_state": {"method": "r²SCAN+rVV10", "program": "our DFT code", "energy_above_hull_meV_per_atom": 45, "magnetic_order": "none"}, "notes_on_the_results": {"notes": ["The remaining notes are on the crystal's structure and ground state.", "The ground state's bands, in r²SCAN+rVV10, touch or overlap only slightly, and that functional can close a real gap."]}, "run_times": {"this_property": ["Our DFT code, r²SCAN+rVV10 single point with Bader charges (10 atoms, 300 k-points): 16 s on 16 vCPUs (AMD EPYC)."]}}